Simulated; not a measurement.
{"material": "amorphous Ge₀.₉Y₀.₁O₁.₉₅ on GaN", "family": "amorphous insulators on GaN and silicon carbide", "design": {"channel": "GaN", "host": "Ge", "guest": "Y", "share": 0.1, "nitrogen": 0}, "what": "one cell of amorphous Ge₀.₉Y₀.₁O₁.₉₅", "formula": "Y4Ge34O74", "method": "Quenched from the melt with the learned potential PET-MAD, which also gave the vibrations, and relaxed with its cell in r²SCAN (our DFT code). The gap with vibrations is from one snapshot, so its difference from the gap at rest is noisy. A gap is at Γ. It passes over one filled level for every 20 anions, and up to as many empty ones that are spread over fewer than ten atoms. The optical permittivity is from r²SCAN in VASP.", "check_against_measurements": {"summary": "Barriers for holes were compared with 18 photoemission values from three groups, mostly of simple oxides on GaN. A change of insulator within one group's values was 0.63 eV off, against 1.03 eV for predicting no change, but among the metal oxides alone it was hardly better than predicting no change. Barriers for electrons failed the same check (1.6 eV off, no better than no change), and oxynitrides, the interface's own dipole and the other properties are unchecked.", "properties": {"barrier for holes": {"bar": "missed, with an error in a change of 0.63 eV, where 0.5 was allowed and predicting no change gives 1.03", "least_change_taken_as_resolved": "0.65 eV"}}, "failed": {"barrier for electrons": "an error in a change of 1.63 eV, against a bar of 0.50 and 1.60 for predicting no change"}}, "known_limit": "Against 12 measured cases on GaN and SiC, ten of this method's conduction edges were within about 0.8 eV, as often high as low. MgO's was about 3 eV too low, and that of an oxide of Al and Ti 1.5 eV too high. So a change in the barrier for electrons between insulators was no better than predicting none.", "caveats": ["By our own rule, a cell is partly crystallised if its cations' strongest Bragg peak is over half a perfect crystal's. Glassy ones have 0.15 to 0.4 of it, and some lie between.", "The hybrid's gaps of these glasses can miss those of real films by about 2 eV either way. Silica's is 9.9 eV against a measured 8.9 (Afanas'ev and Stesmans, 2000), and MgO's barriers on GaN are 2.3 eV for holes and 0.1 for electrons, against a measured 1.2 and 2.8 (Supardan and colleagues, 2019)."], "quench_ps": 14.4, "partly_crystallised": false, "density_g_cm3": 3.776, "optical_permittivity_zz": 2.665, "gap_ev": {"r2scan": 3.573, "hse06": 4.761, "dielectric_dependent_pbe0": 6.832, "dielectric_dependent_pbe0_with_vibrations": 6.269}, "cations": {"Ge": {"anions_around": 4.147, "median_bond_angstrom": 1.754}, "Y": {"anions_around": 5.75, "median_bond_angstrom": 2.259}}, "largest_force_left_ev_angstrom": 0.034, "structure_from_learned_potential": {"lattice_angstrom": [[12.124, 0.0, 0.0], [0.0, 12.124, 0.0], [0.0, 0.0, 12.124]], "sites_fractional": [["O", 0.9071, 0.4077, 0.5579], ["O", 0.9193, 0.8105, 0.3178], ["O", 0.0402, 0.7771, 0.0301], ["Ge", 0.9292, 0.3387, 0.0772], ["Ge", 0.7283, 0.4147, 0.206], ["O", 0.3491, 0.5115, 0.8392], ["O", 0.9339, 0.2185, 0.3915], ["Ge", 0.4217, 0.7972, 0.2919], ["Ge", 0.0877, 0.6978, 0.919], ["O", 0.0405, 0.9709, 0.4363], ["Ge", 0.8244, 0.6755, 0.886], ["O", 0.5397, 0.7261, 0.3313], ["O", 0.5578, 0.7882, 0.6984], ["Ge", 0.9861, 0.9389, 0.3064], ["Ge", 0.6643, 0.0302, 0.9141], ["Ge", 0.6019, 0.8686, 0.1293], ["Y", 0.1979, 0.2869, 0.7029], ["O", 0.2834, 0.3732, 0.0092], ["Ge", 0.7606, 0.3982, 0.5928], ["O", 0.6005, 0.1273, 0.8141], ["O", 0.3952, 0.1484, 0.0253], ["O", 0.5655, 0.5251, 0.7708], ["Ge", 0.7271, 0.2236, 0.8133], ["Ge", 0.0198, 0.9112, 0.5679], ["O", 0.0643, 0.1539, 0.8014], ["O", 0.0846, 0.3933, 0.417], ["O", 0.4463, 0.7196, 0.8787], ["Ge", 0.6897, 0.4557, 0.8033], ["O", 0.3667, 0.0826, 0.411], ["O", 0.0856, 0.9301, 0.2043], ["O", 0.5175, 0.2517, 0.4631], ["O", 0.8244, 0.4376, 0.3143], ["O", 0.0417, 0.2294, 0.5983], ["O", 0.9495, 0.2393, 0.9777], ["O", 0.4223, 0.9429, 0.8411], ["Y", 0.4291, 0.1036, 0.7386], ["Ge", 0.9868, 0.3125, 0.4842], ["O", 0.8905, 0.0384, 0.2639], ["O", 0.166, 0.5876, 0.9672], ["O", 0.2952, 0.3022, 0.3946], ["O", 0.7404, 0.5568, 0.9081], ["Ge", 0.7968, 0.5477, 0.4014], ["O", 0.6958, 0.8742, 0.2376], ["O", 0.71, 0.9519, 0.6529], ["O", 0.6701, 0.334, 0.6984], ["O", 0.3715, 0.8606, 0.4095], ["Y", 0.3877, 0.9754, 0.0231], ["Ge", 0.6763, 0.7706, 0.3401], ["O", 0.3456, 0.2027, 0.6098], ["O", 0.463, 0.8929, 0.1841], ["O", 0.7137, 0.5174, 0.5134], ["O", 0.9242, 0.6082, 0.4474], ["O", 0.1579, 0.7883, 0.8332], ["O", 0.1705, 0.1686, 0.0139], ["O", 0.153, 0.8881, 0.6201], ["Ge", 0.2275, 0.6191, 0.295], ["Ge", 0.048, 0.1398, 0.9477], ["O", 0.9558, 0.009, 0.6554], ["Ge", 0.2942, 0.2335, 0.9718], ["O", 0.7073, 0.5377, 0.1399], ["O", 0.5389, 0.5462, 0.9943], ["Ge", 0.2305, 0.4689, 0.91], ["O", 0.5938, 0.9872, 0.0391], ["O", 0.3249, 0.7078, 0.2369], ["O", 0.7502, 0.6525, 0.3161], ["O", 0.7745, 0.1202, 0.9173], ["O", 0.7144, 0.3425, 0.8962], ["O", 0.687, 0.8968, 0.8687], ["O", 0.9617, 0.6012, 0.2226], ["O", 0.2823, 0.5341, 0.3957], ["Ge", 0.6358, 0.2758, 0.388], ["Ge", 0.6854, 0.8387, 0.737], ["Ge", 0.3782, 0.2136, 0.4695], ["Ge", 0.9651, 0.144, 0.6938], ["O", 0.7982, 0.4946, 0.71], ["O", 0.0217, 0.353, 0.1911], ["Ge", 0.8294, 0.1241, 0.3627], ["Ge", 0.4724, 0.5767, 0.8701], ["O", 0.5741, 0.9873, 0.4429], ["Ge", 0.0926, 0.9107, 0.0607], ["O", 0.7935, 0.3172, 0.1225], ["Ge", 0.432, 0.8145, 0.7688], ["O", 0.9393, 0.796, 0.5785], ["O", 0.2327, 0.4157, 0.5937], ["O", 0.5764, 0.7366, 0.0838], ["Ge", 0.6588, 0.6216, 0.036], ["O", 0.0097, 0.0064, 0.9866], ["O", 0.4265, 0.9742, 0.6193], ["Ge", 0.9852, 0.685, 0.3362], ["O", 0.2297, 0.919, 0.0319], ["O", 0.1258, 0.7022, 0.3583], ["O", 0.7353, 0.2942, 0.4903], ["O", 0.7185, 0.8155, 0.4692], ["O", 0.1778, 0.5345, 0.1889], ["O", 0.7858, 0.7335, 0.7545], ["O", 0.9627, 0.6544, 0.8473], ["Ge", 0.1869, 0.7656, 0.6908], ["O", 0.3309, 0.7618, 0.6816], ["O", 0.8393, 0.2081, 0.7178], ["O", 0.7721, 0.7259, 0.0089], ["Ge", 0.6967, 0.9525, 0.5096], ["Ge", 0.0416, 0.4964, 0.1633], ["Ge", 0.4318, 0.9728, 0.4781], ["O", 0.1117, 0.6508, 0.6548], ["O", 0.1434, 0.397, 0.8265], ["O", 0.804, 0.0415, 0.4784], ["Y", 0.9398, 0.6323, 0.6393], ["O", 0.3108, 0.2106, 0.8283], ["O", 0.7028, 0.1701, 0.3123], ["O", 0.9668, 0.4765, 0.0362], ["O", 0.6116, 0.3722, 0.2814], ["Ge", 0.2252, 0.4148, 0.4544]]}, "structure_after_r2scan": {"lattice_angstrom": [[12.189, -0.106, 0.08], [-0.106, 11.761, 0.267], [0.08, 0.267, 12.308]], "sites_fractional": [["O", 0.9053, 0.4083, 0.5541], ["O", 0.9126, 0.8185, 0.32], ["O", 0.0379, 0.7697, 0.0255], ["Ge", 0.9263, 0.3444, 0.078], ["Ge", 0.7268, 0.4148, 0.2114], ["O", 0.3544, 0.5108, 0.8385], ["O", 0.9418, 0.2197, 0.3978], ["Ge", 0.4219, 0.8015, 0.2997], ["Ge", 0.0874, 0.6966, 0.9145], ["O", 0.0486, 0.9765, 0.4256], ["Ge", 0.8265, 0.672, 0.8867], ["O", 0.5347, 0.7187, 0.331], ["O", 0.5575, 0.7875, 0.6837], ["Ge", 0.9888, 0.9467, 0.3009], ["Ge", 0.6685, 0.019, 0.9102], ["Ge", 0.6039, 0.8748, 0.1385], ["Y", 0.2001, 0.293, 0.7061], ["O", 0.2882, 0.3674, 0.0102], ["Ge", 0.7613, 0.3861, 0.5973], ["O", 0.6022, 0.123, 0.819], ["O", 0.3884, 0.1301, 0.021], ["O", 0.5703, 0.5205, 0.7743], ["Ge", 0.731, 0.2177, 0.8053], ["Ge", 0.0234, 0.9156, 0.5578], ["O", 0.0576, 0.1587, 0.8028], ["O", 0.0893, 0.4046, 0.4156], ["O", 0.4518, 0.7268, 0.8652], ["Ge", 0.6943, 0.4532, 0.8074], ["O", 0.3657, 0.0806, 0.4265], ["O", 0.0839, 0.9244, 0.198], ["O", 0.5193, 0.2495, 0.4741], ["O", 0.8228, 0.4326, 0.3177], ["O", 0.0495, 0.237, 0.5985], ["O", 0.9444, 0.2444, 0.9811], ["O", 0.4184, 0.9444, 0.8368], ["Y", 0.4324, 0.1119, 0.7451], ["Ge", 0.9913, 0.3183, 0.4843], ["O", 0.9011, 0.0551, 0.257], ["O", 0.1711, 0.5879, 0.9636], ["O", 0.2993, 0.3081, 0.3998], ["O", 0.7436, 0.5493, 0.9108], ["Ge", 0.7938, 0.5401, 0.406], ["O", 0.6942, 0.878, 0.2464], ["O", 0.7196, 0.951, 0.6518], ["O", 0.6659, 0.3235, 0.7014], ["O", 0.3805, 0.8549, 0.4225], ["Y", 0.3877, 0.9521, 0.0173], ["Ge", 0.6704, 0.7654, 0.3464], ["O", 0.3441, 0.2051, 0.6155], ["O", 0.4668, 0.9013, 0.1912], ["O", 0.7073, 0.5039, 0.5149], ["O", 0.9177, 0.6081, 0.4488], ["O", 0.1535, 0.793, 0.8241], ["O", 0.1625, 0.1673, 0.0116], ["O", 0.1555, 0.8901, 0.6085], ["Ge", 0.2196, 0.6316, 0.2922], ["Ge", 0.0401, 0.1433, 0.9475], ["O", 0.9634, 0.0111, 0.6483], ["Ge", 0.2924, 0.2245, 0.9723], ["O", 0.7006, 0.5412, 0.1436], ["O", 0.538, 0.5532, 0.9922], ["Ge", 0.2355, 0.4674, 0.9116], ["O", 0.6023, 0.9896, 0.0388], ["O", 0.3164, 0.73, 0.2373], ["O", 0.7448, 0.6479, 0.32], ["O", 0.7873, 0.1015, 0.8952], ["O", 0.7223, 0.3311, 0.8937], ["O", 0.6651, 0.8827, 0.8643], ["O", 0.9556, 0.6071, 0.2257], ["O", 0.2848, 0.5452, 0.3873], ["Ge", 0.6386, 0.2709, 0.3979], ["Ge", 0.6822, 0.832, 0.734], ["Ge", 0.3786, 0.2162, 0.4772], ["Ge", 0.9678, 0.1464, 0.6913], ["O", 0.8004, 0.487, 0.7087], ["O", 0.0187, 0.3559, 0.1892], ["Ge", 0.8366, 0.1278, 0.361], ["Ge", 0.4769, 0.5809, 0.8656], ["O", 0.5766, 0.9964, 0.458], ["Ge", 0.0889, 0.9068, 0.0571], ["O", 0.7913, 0.3208, 0.1262], ["Ge", 0.4315, 0.8253, 0.7498], ["O", 0.9392, 0.798, 0.5709], ["O", 0.2346, 0.4251, 0.5909], ["O", 0.5768, 0.7432, 0.0886], ["Ge", 0.655, 0.6274, 0.0377], ["O", 0.0023, 0.0032, 0.9861], ["O", 0.4263, 0.9654, 0.6326], ["Ge", 0.9779, 0.6897, 0.3369], ["O", 0.225, 0.9127, 0.0238], ["O", 0.1178, 0.7072, 0.3597], ["O", 0.7368, 0.2779, 0.4999], ["O", 0.7048, 0.8053, 0.4759], ["O", 0.1713, 0.5501, 0.1868], ["O", 0.7859, 0.7302, 0.755], ["O", 0.963, 0.653, 0.8461], ["Ge", 0.1853, 0.7651, 0.6859], ["O", 0.3279, 0.7559, 0.6792], ["O", 0.8431, 0.2139, 0.7071], ["O", 0.7707, 0.728, 0.0026], ["Ge", 0.7004, 0.9478, 0.5115], ["Ge", 0.0362, 0.5059, 0.1641], ["Ge", 0.4358, 0.9692, 0.4913], ["O", 0.1082, 0.6471, 0.6559], ["O", 0.1468, 0.3966, 0.8315], ["O", 0.8154, 0.0242, 0.4661], ["Y", 0.9376, 0.6302, 0.6387], ["O", 0.3119, 0.2131, 0.8301], ["O", 0.7077, 0.1711, 0.3183], ["O", 0.9626, 0.4901, 0.0389], ["O", 0.6113, 0.3716, 0.2912], ["Ge", 0.229, 0.4231, 0.454]]}, "run_times": ["r²SCAN and HSE06 on the channel's crystal in our DFT code (4 atoms): 11 s on 16 vCPUs (Intel Xeon).", "melt, quench and vibrations of the glass with PET-MAD, 6 runs (112 atoms): 849 to 1,936 s each on 4 vCPUs (AMD EPYC, Intel Xeon).", "r²SCAN relaxation of the glass in our DFT code, 6 runs (112 atoms): 132 to 622 s each on 16 vCPUs (AMD EPYC, Intel Xeon).", "levels of the glass in our DFT code, once with HSE06 and twice with dielectric-dependent PBE0, 6 runs (112 atoms): 370 to 989 s each on 16 vCPUs (AMD EPYC, Intel Xeon).", "melt and quench of the insulator on the channel with PET-MAD, 10 runs (295 atoms): 772 to 1,711 s each on 16 vCPUs (AMD EPYC, Intel Xeon).", "r²SCAN relaxation of the stack in our DFT code, 10 runs (385 atoms): 399 to 1,379 s each on 16 vCPUs (AMD EPYC, Intel Xeon)."]}